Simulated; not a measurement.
{"formula": "Rb2CaH4", "space_group": "I4/mmm", "property": "refractive index and optical absorption", "method": {"name": "r²SCAN by independent particles, moved to HSE06's gap, without excitons, local fields, phonons or spin–orbit coupling", "program": "dft", "known_error": "In our tests on 54 crystals with direct gaps over 1.2 eV, it missed the refractive index measured below the gap by 3% on average, while Abbe numbers were about a quarter too high, and absorption near the edge was often only half the measured."}, "notes": ["Coordinates of k are in the reciprocal axes of the conventional cell.", "The remaining notes are on the crystal's structure and ground state.", "The gap in r²SCAN is typically 20 to 30% too narrow, by our tests."], "structure": {"cell": {"a": 4.481, "c": 14.778}, "sites": [["Rb", "4e", 0, 0, 0.3524], ["Ca", "2a", 0, 0, 0], ["H", "4c", 0, 0.5, 0], ["H", "4e", 0, 0, 0.1558]], "relaxed_in": "r²SCAN", "starting_structure": "a measured one, of the deuterated compound, from the Crystallography Open Database"}, "values": {"refractive_index_at_long_wavelengths": 1.64, "electronic_permittivity": 2.7, "refractive_index_at_589_nm": 1.68, "refractive_index_at_589_nm_by_polarisation": {"across c": 1.69, "along c": 1.68}, "birefringence_at_long_wavelengths": 0.002, "birefringence_at_589_nm": 0.004, "abbe_number": 21, "onset_of_direct_absorption_at_1_per_μm_eV": 4.43, "onset_above_band_gap_eV": 0.0, "onset_of_direct_absorption_at_10_per_μm_eV": 4.46, "direct_absorption_at_589_nm_per_μm": 0, "efficiency_of_an_ideal_solar_cell_0.5_μm_thick_by_direct_absorption_percent": 0.0}, "ground_state": {"method": "r²SCAN", "program": "dft", "energy_above_hull_meV_per_atom": 4, "magnetic_order": "none"}, "notes_on_the_results": {"notes": ["Every transition is moved up by 0.65 eV, which makes the least direct gap 4.43 eV, as in HSE06. That is also its band gap.", "The transition across r²SCAN's least direct gap, at the zone-boundary point k = (0.5, 0, 0.5), is allowed: its Kane energy 2|p|²/m is 1.86 eV, as a mean over polarisations (2.2 across c and 1.1 along c).", "Up to 11 eV, the mean ε₂, smoothed, has peaks of 2.6 at 5.6 eV, 3.1 at 6.5 eV, 5.2 at 8.1 eV and 1.2 at 10.3 eV.", "The onsets share the error of HSE06's gap. In our tests on crystals other than halides to which it gave 4 to 6 eV, HSE06 missed 14 measured band gaps by 0.4 eV on average, nearly always too narrow, and 28 edges of absorption by as much, either way."]}, "run_times": {"this_property": ["HSE06 single point with band energies (7 atoms, 75 k-points, bands at 5 k-points): 12 s on 16 vCPUs (AMD EPYC).", "r²SCAN single point with independent-particle optics, 2 runs (7 atoms, 147 k-points): 5 s (1 k-point for the optics, 21 empty bands) and 19 s (34 empty bands) on 4 vCPUs (AMD EPYC).", "Together these used 4.8 vCPU-minutes."]}}